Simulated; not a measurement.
{"formula": "RbCrOsO6", "space_group": "P312", "property": "altermagnetism and spin splitting", "method": {"name": "r²SCAN", "program": "dft", "known_error": "Its classing of a given order agreed with a second analysis for all 137 antiferromagnets in our tests, so it is as sure as the calculated order and structure."}, "notes": ["These values belong to the calculated collinear order, which may well not be the real one, and another order would have others.", "The values leave out spin–orbit coupling.", "The remaining notes are on the crystal's structure and ground state.", "r²SCAN can choose the wrong magnetic order, or give one to a crystal that really has none."], "caution": "The crystal's structure or ground state is in some doubt; see the notes after the results.", "structure": {"cell": {"a": 5.116, "c": 6.22}, "sites": [["Rb", "1a", 0, 0, 0], ["Cr", "1d", "1/3", "2/3", 0.5], ["Os", "1f", "2/3", "1/3", 0.5], ["O", "6l", 0.3955, 0.0083, 0.6678]], "relaxed_in": "r²SCAN", "starting_structure": "a calculated one from the Alexandria database"}, "values": {"is_altermagnet": false, "largest_spin_moment_within_a_sphere_μB": 1.97}, "ground_state": {"method": "r²SCAN", "program": "dft", "energy_above_hull_meV_per_atom": 103, "magnetic_order": "antiferromagnetic", "kind_of_order_is_decided_in_this_method": false}, "notes_on_the_results": {"notes": ["In the calculated order, spins are opposed in 2/3 of the Cr–Cr pairs at 5.12 Å and in half at 6.22 Å. The real crystal's pattern can be another.", "It isn't an altermagnet, since a translation takes one spin's atoms to the other's, which makes the two spins' bands the same at every k-point. None of the orders that were searched is one.", "The remaining notes are on the crystal's structure and ground state.", "The magnetic order is undecided, since the states that were compared may fill their orbitals differently.", "In its magnetic order, a distortion shifts atoms by up to 0.02 Å, which is averaged out in the structure that is given.", "The ground state's band edges weren't searched for again with spin–orbit coupling, so its gap with that may be too wide.", "Without a U, the gap in r²SCAN of a compound with moments on an open d shell can be several times too narrow."]}}